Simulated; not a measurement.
{"formula": "Cr3GeN", "space_group": "P-42_1m", "property": "magnetic moments under pressure", "method": {"name": "r²SCAN, from cells of slightly less and more volume with the shape and atoms relaxed, at 0 K", "program": "dft", "known_error": "In our tests of r²SCAN on three strongly magnetic metals, the net moment's fall with pressure was within 12% of the measured one in two of them, but three times too small in YFe₂, and in 29 crystals whose d ln m/d ln V was 1 or more, another meta-GGA found no magnetic order in half, and typically differed by a factor of two in the rest."}, "notes": ["r²SCAN can give V, Cr or Mn moments that are too large, or that the real metal lacks, and may then make it far too soft. In one test, on ten metals in which a third or more of the atoms were of those elements and had at least 1 μB, three bulk moduli were 24 to 43% below the measured ones, and the rest within 18%.", "The remaining notes are on the crystal's structure and ground state.", "A real form can lie above another if it is made at high pressure or temperature. DFT can also misrank two forms, as r²SCAN puts rutile above anatase, and hcp Co above bcc.", "r²SCAN can give a metal moments that are too large, or that the real one lacks, and can choose the wrong order.", "r²SCAN's large moments on Cr made several metals' volumes over 5% too large in our tests.", "r²SCAN puts the magnetic metals Cr, Fe and Co too low in energy beside many of their compounds, so this crystal's energy above the hull may be too high."], "caution": "The crystal's structure or ground state is in some doubt; see the notes after the results.", "structure": {"cell": {"a": 5.583, "c": 4.032}, "sites": [["Cr", "2a", 0, 0, 0], ["Cr", "4e", 0.2135, 0.7135, 0.4344], ["Ge", "2c", 0, 0.5, 0.9504], ["N", "2b", 0, 0, 0.5]], "relaxed_in": "r²SCAN", "starting_structure": "a measured one from the Crystallography Open Database"}, "values": {"log_moment_slope_with_log_volume": 1.13, "hydrostatic_bulk_modulus_GPa": 125}, "ground_state": {"method": "r²SCAN", "program": "dft", "energy_above_hull_meV_per_atom": 33, "magnetic_order": "antiferromagnetic"}, "notes_on_the_results": {"notes": ["With 2% less and more volume (steps of 0.02 in ln V), and the shape and atoms relaxed, in the same magnetic order, the pressure changes by +2.61 and −2.41 GPa, which is a bulk modulus of 125 GPa. Each 1% of volume changes a by 0.37% and c by 0.26%.", "The integral of the spin density's size, which is 1.88 μB per atom, changes by −2.31% when squeezed and by +2.20% when stretched, so d ln m/d ln V is 1.13.", "The remaining notes are on the crystal's structure and ground state.", "Its volume ends 8% larger than in the measured structure from which it began, which is beyond the usual error.", "Another structure of this formula, one built by analogy with a form of V₃GeN, in space group Cmcm, lies 17 meV per atom below the crystal."]}, "run_times": {"this_property": ["r²SCAN relaxation in a fixed cell, 5 runs (20 atoms, 384 k-points, spin-polarised): from 41 s (2 steps) to 67 s (3 steps) on 16 vCPUs (AMD EPYC), summing to 4.4 min."]}}